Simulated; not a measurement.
{"formula": "LiRaYO3", "space_group": "Cmcm", "property": "electric field gradients and quadrupole couplings", "method": {"name": "r²SCAN", "program": "dft", "known_error": "In our tests on 74 crystals, 83 quadrupole couplings of various elements lay typically 10% from the measured ones, and within 25% four times in five, though small ones can be far off."}, "notes": ["The gradients are for atoms at rest. Vzz is the tensor's principal value of largest size. A coupling is the size of eQVzz/h, for the isotope's tabulated quadrupole moment Q (Stone, IAEA, INDC(NDS)-0833, 2021). A site's number counts its element's sites in the structure's order.", "We haven't compared a gradient at Ra with measurement, so the known error doesn't cover it.", "The values leave out spin–orbit coupling.", "The remaining notes are on the crystal's structure and ground state.", "Nearly all the compounds of Ra from which the hull is built are copies of like elements' compounds, so a missing competing phase is likelier than usual.", "The gap in r²SCAN is typically 20 to 30% too narrow, by our tests."], "structure": {"cell": {"a": 3.535, "b": 11.868, "c": 8.719}, "sites": [["Li", "4c", 0, 0.466, 0.25], ["Ra", "4c", 0, 0.7392, 0.25], ["Y", "4a", 0, 0, 0], ["O", "4c", 0, 0.051, 0.25], ["O", "8f", 0, 0.3827, 0.0634]], "relaxed_in": "r²SCAN", "starting_structure": "a guess, made by putting other elements into another crystal's structure, with its cell estimated from like compounds, by learned potentials and a fit to DFT's volumes"}, "values": {"sites": {"Li": {"Vzz_1e21_V_per_m2": -0.112, "asymmetry": 0.25, "Vzz_axis": "along c", "isotope": "7Li", "quadrupole_coupling_size_MHz": 0.108, "highest_NQR_line_MHz": 0.055}, "Ra": {"Vzz_1e21_V_per_m2": 24.7, "asymmetry": 0.35}, "Y": {"Vzz_1e21_V_per_m2": 7.42, "asymmetry": 0.03}, "O1": {"Vzz_1e21_V_per_m2": -1.98, "asymmetry": 0.01, "isotope": "17O", "quadrupole_coupling_size_MHz": 1.23, "highest_NQR_line_MHz": 0.368}, "O2": {"Vzz_1e21_V_per_m2": 0.54, "asymmetry": 0.63, "isotope": "17O", "quadrupole_coupling_size_MHz": 0.332, "highest_NQR_line_MHz": 0.093}}}, "ground_state": {"method": "r²SCAN", "program": "dft", "energy_above_hull_meV_per_atom": 0, "magnetic_order": "none"}, "run_times": {"this_property": ["r²SCAN single point with electric field gradients (12 atoms, 288 k-points): 33 s on 4 vCPUs (Intel Xeon)."]}}